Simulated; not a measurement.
{"formula": "Sc6Cu2Au", "space_group": "Immm", "property": "Bader charges", "method": {"name": "r²SCAN, with Bader's analysis of the density", "program": "our DFT code", "known_error": "In our tests on over 100 crystals, our DFT code's and VASP's mean charges of an element differed by 0.01 e in the median, and by about 0.3 e at most, in perchlorates, where our DFT code's match a calculation with all the electrons."}, "notes": ["Sites are numbered by element in the order of the structure's list, and are given only where an element's atoms differ by 0.05 e or more.", "A Bader charge is not an oxidation state: in a salt it's usually smaller, and in an alloy it also counts how the atoms share the space.", "Our own script averages the atoms' charges, and gives any maximum of the density on a bond between two like atoms of a non-metal or metalloid to those atoms.", "Electrons between the atoms, as in an electride, count as an atom's unless the density has a maximum there.", "The values leave out spin–orbit coupling."], "caution": "The crystal's structure or ground state is in some doubt; see the notes after the results.", "values": {"mean_charges_e": {"Sc": 1.15, "Cu": -1.95, "Au": -2.99}, "charges_of_unlike_sites_e": {"Sc1": 1.27, "Sc2": 0.87, "Sc3": 1.31, "Cu1": -1.84, "Cu2": -2.06, "Au1": -2.68, "Au2": -3.3}, "mean_basin_volumes_Å3": {"Sc": 15.3, "Cu": 25.4, "Au": 39.0}}, "structure": {"cell": {"a": 8.867, "b": 8.983, "c": 9.107}, "sites": [["Sc", "8l", 0, 0.2158, 0.1747], ["Sc", "8m", 0.299, 0, 0.2427], ["Sc", "8n", 0.3164, 0.2764, 0], ["Cu", "4e", 0.1386, 0, 0], ["Cu", "4i", 0, 0, 0.3714], ["Au", "2b", 0, 0.5, 0.5], ["Au", "2d", 0.5, 0, 0.5]], "relaxed_in": "r²SCAN", "starting_structure": "a calculated one from the Alexandria database"}, "ground_state": {"method": "r²SCAN", "program": "our DFT code", "energy_above_hull_meV_per_atom": 51, "magnetic_order": "ferromagnetic", "kind_of_order_is_decided_in_this_method": false}, "notes_on_the_results": {"notes": ["The remaining notes are on the crystal's structure and ground state.", "The magnetic order is undecided, since the lowest states are too close to rank with confidence. DFT often gives a metal weak moments that the real one lacks, so this one's may not be real."]}, "run_times": {"this_property": ["Our DFT code, r²SCAN single point with Bader charges (18 atoms, 256 k-points, spin-polarised): 50 s on 16 vCPUs (AMD EPYC)."]}}